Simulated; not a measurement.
{"material": "W(110) on La₂SiO₅(−101) (X1 oxyorthosilicate structure)", "family": "metal films on oxides and halides", "design": {"metal": "W(110)", "substrate": "La2SiO5(-101)"}, "interface": "W(110) on La₂SiO₅(−101) (X1 oxyorthosilicate structure)", "metal_structure": "bcc", "model": "A clean film on a clean face, at 0 K. It is strained to a common cell with at least six of its atoms to a layer, and never to a smaller one or a multiple of that, even where the two lattices match, so it usually meets the face at many different sites. The work of adhesion is the work to part them, or twice the metal's surface energy if that is less. The contact angle follows from it by the Young–Dupré equation.", "method": "r²SCAN+rVV10 with PAW at 450 eV, in the DFT code. The learned potential PET-MAD searched for the face's reconstruction and the film's placing, and DFT relaxed the lowest that it found, with the ceramic's lower half held and the film's outer layers rigid. There is no dipole correction. Each material's crystal and surface energy, and an insulator's band edges, were calculated once beforehand, and aren't among this design's timed runs.", "check_against_measurements": {"summary": "The work of adhesion was compared with published wetting, mostly read at second hand (Harding 1970, Ogino 1973, Li 1992, Gladkikh 2015, and others). Nearly all is of liquid drops, whose works were divided by 0.78, the median ratio of the liquids' measured tensions to the calculated surface energies. On 46 pairs, changes were 0.73 J/m² off, against 0.84 for predicting none, but changes of substrate alone were no better than predicting none, and Fe, Co and Ni on silica came out about 1 J/m² too low. So the least change is supported only for a change of metal. A single contact angle, fitted to all pairs, does better, at 0.60. Pairs that reacted in the laboratory were left out, though some are allowed here, such as Ti on MgO. The angle was not scored, and the height and the barrier are unchecked. Three pairs that were found later, on Y₂O₃ and BaTiO₃, were missed by 0.4 to 0.6 J/m², and leave those figures nearly as they are. Only 16 of the listed crystals were compared, so the rest are unchecked, as are films of Sb, Bi and compounds.", "properties": {"work of adhesion": {"bar": "missed, with an error in a change of 0.73 J/m² where at most 0.45 was allowed, and 73% of signs right where 80% were needed", "least_change_taken_as_resolved": "0.8 J/m²"}}, "failed": {"a work of adhesion's change between two substrates": "an error in a change of 0.68 J/m², against a bar of 0.45 and 0.60 for predicting no change"}}, "work_of_adhesion_J_per_m2": 1.31, "work_to_part_J_per_m2": 1.31, "work_to_part_before_sides_relax_J_per_m2": 2.05, "work_to_part_by_PET_MAD_J_per_m2": 0.79, "contact_angle_degrees": 132, "metal_surface_energy_J_per_m2": 3.91, "ceramic_surface_energy_mean_of_both_faces_J_per_m2": 0.92, "first_layer_above_highest_ceramic_atom_angstrom": 1.82, "first_layer_to_nearest_ceramic_atom": {"W–O": {"least_angstrom": 1.99, "mean_angstrom": 2.86}, "W–La": {"least_angstrom": 3.1, "mean_angstrom": 3.63}, "W–Si": {"least_angstrom": 3.23, "mean_angstrom": 4.06}}, "in_the_top_angstrom_of_a_cell_of_the_bare_face": "5 O and 2 La", "area_angstrom2": 144.9, "film_principal_strains": [0.0128, -0.0362], "angle_as_laid_between_film_shortest_in_plane_bond_and_face_shortest_repeat_degrees": 20.4, "k_mesh": [4, 2, 1], "electron_barrier_with_HSE06_edges_eV": 2.4, "ceramic_HSE06_gap_on_its_mesh_eV": 6.28, "barrier_range_over_the_middle_atoms_eV": 0.62, "barrier_definition": "The bulk's HSE06 conduction edge, lined up on the electrostatic potential at the slab's middle atoms, less the slab's r²SCAN+rVV10 Fermi level. The range is the span of those atoms' line-ups. That span is between single sites of a thin, relaxed slab, and isn't the mean's error. In 173 test designs the innermost atoms alone moved the mean by at most about 0.25 eV.", "bulk_HSE06_and_r2SCAN_edges_seconds_on_16_CPUs": 377, "crystals": ["La₂SiO₅ is indexed in P21/c, with a = 9.288 Å, b = 7.463 Å, c = 7.031 Å, β = 108.5°, as DFT relaxed it. It started from the Materials Project's entry mp-5152, which PET-MAD relaxed first."], "structure_relaxed_by_PET_MAD": {"cell_angstrom": [[0.0, 7.463, 0.0], [-19.409, 0.0, 0.0], [0.0, 0.0, 31.568]], "elements": ["O", "O", "O", "O", "O", "O", "O", "O", "O", "O", "La", "La", "La", "La", "Si", "Si", "Si", "Si", "La", "La", "La", "La", "O", "O", "O", "O", "O", "O", "O", "O", "O", "O", "O", "O", "O", "O", "O", "O", "O", "O", "O", "O", "La", "La", "La", "La", "Si", "Si", "Si", "Si", "La", "La", "La", "La", "O", "O", "O", "O", "O", "O", "O", "O", "O", "O", "O", "O", "O", "O", "O", "O", "O", "O", "O", "O", "La", "La", "La", "La", "Si", "Si", "Si", "Si", "La", "La", "La", "La", "O", "O", "O", "O", "O", "O", "O", "O", "O", "O", "O", "O", "O", "O", "O", "O", "O", "O", "O", "O", "La", "La", "La", "La", "Si", "Si", "Si", "Si", "La", "La", "La", "La", "O", "O", "O", "O", "O", "O", "O", "O", "O", "O", "W", "W", "W", "W", "W", "W", "W", "W", "W", "W", "W", "W", "W", "W", "W", "W", "W", "W", "W", "W", "W", "W", "W", "W", "W", "W", "W", "W", "W", "W", "W", "W", "W", "W", "W", "W", "W", "W", "W", "W", "W", "W", "W", "W", "W", "W", "W", "W", "W", "W", "W", "W", "W", "W", "W", "W", "W", "W", "W", "W", "W", "W", "W", "W", "W", "W", "W", "W", "W", "W", "W", "W", "W", "W", "W", "W", "W", "W", "W", "W", "W", "W", "W", "W"], "positions_angstrom": [[-1.15, 0.616, 5.5], [-10.854, 0.616, 5.5], [-4.599, 3.894, 5.762], [-14.304, 3.894, 5.762], [-7.136, 2.738, 5.928], [-16.841, 2.738, 5.928], [-2.465, 5.598, 6.047], [-12.169, 5.598, 6.047], [-7.154, 6.542, 6.165], [-16.858, 6.542, 6.165], [-2.511, 2.685, 6.361], [-12.216, 2.685, 6.361], [-8.574, 0.905, 6.425], [-18.278, 0.905, 6.425], [-1.699, 6.926, 6.542], [-11.404, 6.926, 6.542], [-5.698, 3.066, 6.633], [-15.403, 3.066, 6.633], [-8.412, 4.7, 6.858], [-18.116, 4.7, 6.858], [-4.842, 6.151, 6.825], [-14.547, 6.151, 6.825], [-0.263, 2.878, 7.126], [-9.968, 2.878, 7.126], [-4.922, 1.775, 7.206], [-14.626, 1.775, 7.206], [-0.341, 6.518, 7.402], [-10.046, 6.518, 7.402], [-2.771, 0.322, 7.454], [-12.476, 0.322, 7.454], [-6.142, 4.211, 7.765], [-15.847, 4.211, 7.765], [-2.663, 3.203, 8.635], [-12.368, 3.203, 8.635], [-6.057, 7.144, 8.937], [-15.762, 7.144, 8.937], [-8.469, 0.986, 8.927], [-18.174, 0.986, 8.927], [-3.936, 5.603, 9.116], [-13.64, 5.603, 9.116], [-8.627, 4.664, 9.195], [-18.332, 4.664, 9.195], [-3.975, 1.092, 9.443], [-13.679, 1.092, 9.443], [-0.358, 2.798, 9.576], [-10.063, 2.798, 9.576], [-3.194, 4.318, 9.734], [-12.899, 4.318, 9.734], [-7.126, 0.577, 9.789], [-16.83, 0.577, 9.789], [-0.274, 6.537, 9.946], [-9.979, 6.537, 9.946], [-6.35, 4.889, 10.086], [-16.055, 4.889, 10.086], [-1.666, 0.945, 10.34], [-11.371, 0.945, 10.34], [-6.379, 1.868, 10.385], [-16.083, 1.868, 10.385], [-1.83, 4.703, 10.556], [-11.535, 4.703, 10.556], [-4.241, 3.455, 10.637], [-13.946, 3.455, 10.637], [-7.688, 6.955, 10.896], [-17.392, 6.955, 10.896], [-4.156, 0.517, 11.849], [-13.844, 0.545, 11.941], [-7.572, 3.988, 12.069], [-17.219, 3.966, 12.137], [-0.223, 2.738, 12.181], [-10.002, 2.757, 12.126], [-5.429, 5.612, 12.389], [-15.162, 5.671, 12.427], [-0.398, 6.533, 12.405], [-10.145, 6.54, 12.396], [-5.432, 2.566, 12.617], [-15.147, 2.591, 12.744], [-1.817, 0.949, 12.756], [-11.549, 0.96, 12.769], [-4.647, 6.882, 12.974], [-14.37, 6.915, 13.065], [-8.63, 3.109, 12.947], [-18.296, 3.132, 13.04], [-1.745, 4.666, 13.127], [-11.457, 4.697, 13.136], [-7.898, 6.375, 13.23], [-17.541, 6.364, 13.278], [-3.172, 2.786, 13.567], [-12.88, 2.848, 13.586], [-7.908, 1.774, 13.496], [-17.58, 1.87, 13.743], [-3.246, 6.521, 13.744], [-13.016, 6.479, 13.874], [-5.627, 0.266, 13.978], [-15.375, 0.338, 14.016], [-9.182, 4.226, 14.028], [-18.845, 4.285, 14.076], [-5.789, 3.108, 14.895], [-15.344, 3.115, 15.22], [-9.083, 7.151, 15.374], [-18.723, 7.134, 15.368], [-1.662, 1.062, 15.388], [-11.461, 0.964, 15.356], [-7.048, 5.531, 15.356], [-16.516, 5.601, 15.496], [-1.857, 4.634, 15.505], [-11.477, 4.759, 15.647], [-6.997, 1.21, 15.862], [-16.597, 1.09, 16.134], [-3.265, 2.912, 15.987], [-12.914, 2.869, 16.005], [-6.055, 4.394, 15.863], [-15.866, 4.327, 16.209], [-0.425, 0.461, 16.251], [-10.037, 0.765, 16.128], [-3.368, 6.756, 16.288], [-12.8, 6.518, 16.504], [-9.212, 4.676, 16.388], [-19.112, 4.798, 16.404], [-4.905, 1.168, 16.985], [-14.015, 1.053, 17.027], [-9.222, 2.151, 16.273], [-19.003, 1.57, 17.084], [-4.572, 4.906, 16.15], [-14.521, 4.65, 17.102], [-6.761, 3.662, 17.142], [-17.026, 3.573, 17.107], [-1.13, 6.713, 17.145], [-10.519, 7.483, 17.532], [-7.991, 8.807, 19.431], [-7.108, 6.356, 19.388], [-6.25, 11.298, 19.144], [-10.906, 8.827, 19.28], [-9.85, 6.353, 19.32], [-9.024, 11.297, 19.479], [-13.707, 8.802, 18.977], [-12.684, 6.333, 19.558], [-11.724, 11.303, 19.355], [-16.359, 8.824, 19.482], [-15.46, 6.369, 19.41], [-14.394, 11.377, 19.214], [-19.067, 8.894, 19.174], [-18.132, 6.359, 19.425], [-17.262, 11.338, 19.218], [-21.863, 8.884, 19.423], [-20.911, 6.386, 19.213], [-20.056, 11.349, 19.438], [-5.136, 8.729, 18.913], [-23.732, 6.286, 19.45], [-22.819, 11.299, 19.407], [-7.058, 10.052, 21.532], [-6.169, 7.577, 21.57], [-5.258, 5.083, 21.589], [-9.893, 10.073, 21.585], [-8.956, 7.591, 21.56], [-8.011, 5.089, 21.582], [-12.659, 10.078, 21.547], [-11.732, 7.617, 21.57], [-10.791, 5.108, 21.61], [-15.396, 10.092, 21.545], [-14.504, 7.604, 21.598], [-13.575, 5.092, 21.594], [-18.194, 10.089, 21.572], [-17.291, 7.604, 21.602], [-16.329, 5.095, 21.559], [-20.944, 10.066, 21.588], [-20.037, 7.586, 21.553], [-19.116, 5.109, 21.579], [-23.76, 10.067, 21.549], [-22.814, 7.584, 21.56], [-21.89, 5.091, 21.599], [-8.026, 8.831, 23.833], [-7.102, 6.343, 23.833], [-6.178, 11.319, 23.833], [-10.799, 8.831, 23.833], [-9.875, 6.343, 23.833], [-8.951, 11.319, 23.833], [-13.572, 8.831, 23.833], [-12.648, 6.343, 23.833], [-11.724, 11.319, 23.833], [-16.345, 8.831, 23.833], [-15.421, 6.343, 23.833], [-14.496, 11.319, 23.833], [-19.118, 8.831, 23.833], [-18.193, 6.343, 23.833], [-17.269, 11.319, 23.833], [-21.89, 8.831, 23.833], [-20.966, 6.343, 23.833], [-20.042, 11.319, 23.833], [-5.254, 8.831, 23.833], [-23.739, 6.343, 23.833], [-22.815, 11.319, 23.833], [-7.102, 10.075, 26.068], [-6.178, 7.587, 26.068], [-5.254, 5.1, 26.068], [-9.875, 10.075, 26.068], [-8.951, 7.587, 26.068], [-8.026, 5.1, 26.068], [-12.648, 10.075, 26.068], [-11.724, 7.587, 26.068], [-10.799, 5.1, 26.068], [-15.421, 10.075, 26.068], [-14.496, 7.587, 26.068], [-13.572, 5.1, 26.068], [-18.193, 10.075, 26.068], [-17.269, 7.587, 26.068], [-16.345, 5.1, 26.068], [-20.966, 10.075, 26.068], [-20.042, 7.587, 26.068], [-19.118, 5.1, 26.068], [-23.739, 10.075, 26.068], [-22.815, 7.587, 26.068], [-21.89, 5.1, 26.068]]}, "structure_relaxed_by_DFT": {"cell_angstrom": [[0.0, 7.463, 0.0], [-19.409, 0.0, 0.0], [0.0, 0.0, 31.568]], "elements": ["O", "O", "O", "O", "O", "O", "O", "O", "O", "O", "La", "La", "La", "La", "Si", "Si", "Si", "Si", "La", "La", "La", "La", "O", "O", "O", "O", "O", "O", "O", "O", "O", "O", "O", "O", "O", "O", "O", "O", "O", "O", "O", "O", "La", "La", "La", "La", "Si", "Si", "Si", "Si", "La", "La", "La", "La", "O", "O", "O", "O", "O", "O", "O", "O", "O", "O", "O", "O", "O", "O", "O", "O", "O", "O", "O", "O", "La", "La", "La", "La", "Si", "Si", "Si", "Si", "La", "La", "La", "La", "O", "O", "O", "O", "O", "O", "O", "O", "O", "O", "O", "O", "O", "O", "O", "O", "O", "O", "O", "O", "La", "La", "La", "La", "Si", "Si", "Si", "Si", "La", "La", "La", "La", "O", "O", "O", "O", "O", "O", "O", "O", "O", "O", "W", "W", "W", "W", "W", "W", "W", "W", "W", "W", "W", "W", "W", "W", "W", "W", "W", "W", "W", "W", "W", "W", "W", "W", "W", "W", "W", "W", "W", "W", "W", "W", "W", "W", "W", "W", "W", "W", "W", "W", "W", "W", "W", "W", "W", "W", "W", "W", "W", "W", "W", "W", "W", "W", "W", "W", "W", "W", "W", "W", "W", "W", "W", "W", "W", "W", "W", "W", "W", "W", "W", "W", "W", "W", "W", "W", "W", "W", "W", "W", "W", "W", "W", "W"], "positions_angstrom": [[-1.15, 0.616, 5.5], [-10.854, 0.616, 5.5], [-4.599, 3.894, 5.762], [-14.304, 3.894, 5.762], [-7.136, 2.738, 5.928], [-16.841, 2.738, 5.928], [-2.465, 5.598, 6.047], [-12.169, 5.598, 6.047], [-7.154, 6.542, 6.165], [-16.858, 6.542, 6.165], [-2.511, 2.685, 6.361], [-12.216, 2.685, 6.361], [-8.574, 0.905, 6.425], [-18.278, 0.905, 6.425], [-1.699, 6.926, 6.542], [-11.404, 6.926, 6.542], [-5.698, 3.066, 6.633], [-15.403, 3.066, 6.633], [-8.412, 4.7, 6.858], [-18.116, 4.7, 6.858], [-4.842, 6.151, 6.825], [-14.547, 6.151, 6.825], [-0.263, 2.878, 7.126], [-9.968, 2.878, 7.126], [-4.922, 1.775, 7.206], [-14.626, 1.775, 7.206], [-0.341, 6.518, 7.402], [-10.046, 6.518, 7.402], [-2.771, 0.322, 7.454], [-12.476, 0.322, 7.454], [-6.142, 4.211, 7.765], [-15.847, 4.211, 7.765], [-2.663, 3.203, 8.635], [-12.368, 3.203, 8.635], [-6.057, 7.144, 8.937], [-15.762, 7.144, 8.937], [-8.469, 0.986, 8.927], [-18.174, 0.986, 8.927], [-3.936, 5.603, 9.116], [-13.64, 5.603, 9.116], [-8.627, 4.664, 9.195], [-18.332, 4.664, 9.195], [-3.975, 1.092, 9.443], [-13.679, 1.092, 9.443], [-0.358, 2.798, 9.576], [-10.063, 2.798, 9.576], [-3.194, 4.318, 9.734], [-12.899, 4.318, 9.734], [-7.126, 0.577, 9.789], [-16.83, 0.577, 9.789], [-0.274, 6.537, 9.946], [-9.979, 6.537, 9.946], [-6.35, 4.889, 10.086], [-16.055, 4.889, 10.086], [-1.666, 0.945, 10.34], [-11.371, 0.945, 10.34], [-6.379, 1.868, 10.385], [-16.083, 1.868, 10.385], [-1.83, 4.703, 10.556], [-11.535, 4.703, 10.556], [-4.241, 3.455, 10.637], [-13.946, 3.455, 10.637], [-7.688, 6.955, 10.896], [-17.392, 6.955, 10.896], [-4.167, 0.492, 11.834], [-13.84, 0.52, 11.893], [-7.559, 3.955, 12.06], [-17.218, 3.961, 12.134], [-0.225, 2.722, 12.162], [-9.999, 2.729, 12.097], [-5.453, 5.592, 12.389], [-15.176, 5.652, 12.408], [-0.41, 6.528, 12.392], [-10.144, 6.532, 12.374], [-5.45, 2.529, 12.614], [-15.152, 2.567, 12.711], [-1.824, 0.932, 12.752], [-11.556, 0.945, 12.753], [-4.647, 6.855, 12.964], [-14.367, 6.897, 13.025], [-8.62, 3.062, 12.923], [-18.293, 3.109, 13.026], [-1.73, 4.646, 13.123], [-11.441, 4.676, 13.114], [-7.896, 6.361, 13.226], [-17.533, 6.358, 13.283], [-3.18, 2.771, 13.56], [-12.878, 2.843, 13.556], [-7.909, 1.709, 13.45], [-17.57, 1.833, 13.7], [-3.235, 6.495, 13.719], [-13.004, 6.459, 13.823], [-5.606, 0.241, 13.992], [-15.35, 0.34, 13.982], [-9.177, 4.175, 14.008], [-18.842, 4.244, 14.085], [-5.871, 3.069, 14.881], [-15.352, 3.148, 15.146], [-9.113, 7.108, 15.329], [-18.72, 7.119, 15.337], [-1.667, 1.049, 15.366], [-11.453, 0.997, 15.305], [-7.075, 5.528, 15.369], [-16.492, 5.658, 15.469], [-1.874, 4.631, 15.496], [-11.491, 4.747, 15.608], [-6.963, 1.134, 15.89], [-16.595, 1.143, 16.108], [-3.294, 2.884, 15.951], [-12.953, 2.878, 15.958], [-6.083, 4.37, 15.838], [-15.863, 4.357, 16.147], [-0.411, 0.458, 16.213], [-10.038, 0.748, 16.079], [-3.344, 6.689, 16.254], [-12.827, 6.556, 16.428], [-9.236, 4.64, 16.343], [-19.122, 4.79, 16.41], [-4.856, 1.173, 16.99], [-14.002, 1.081, 17.004], [-9.166, 2.097, 16.264], [-18.99, 1.567, 17.045], [-4.589, 4.876, 16.066], [-14.517, 4.657, 17.042], [-6.744, 3.666, 17.158], [-17.024, 3.595, 17.039], [-1.114, 6.729, 17.125], [-10.545, 7.494, 17.49], [-7.99, 8.814, 19.404], [-7.072, 6.357, 19.352], [-6.193, 11.31, 19.138], [-10.834, 8.837, 19.281], [-9.838, 6.368, 19.301], [-8.984, 11.297, 19.462], [-13.672, 8.796, 19.018], [-12.667, 6.345, 19.512], [-11.71, 11.326, 19.345], [-16.348, 8.809, 19.461], [-15.412, 6.368, 19.377], [-14.398, 11.365, 19.215], [-19.044, 8.884, 19.195], [-18.106, 6.363, 19.414], [-17.228, 11.318, 19.202], [-21.816, 8.9, 19.416], [-20.886, 6.392, 19.222], [-20.022, 11.341, 19.437], [-5.13, 8.759, 18.962], [-23.729, 6.31, 19.424], [-22.777, 11.327, 19.373], [-7.037, 10.065, 21.508], [-6.154, 7.592, 21.538], [-5.229, 5.094, 21.549], [-9.859, 10.081, 21.565], [-8.932, 7.594, 21.53], [-7.989, 5.103, 21.544], [-12.629, 10.08, 21.508], [-11.7, 7.62, 21.543], [-10.766, 5.109, 21.575], [-15.372, 10.097, 21.515], [-14.473, 7.602, 21.562], [-13.553, 5.096, 21.56], [-18.162, 10.088, 21.554], [-17.26, 7.602, 21.566], [-16.308, 5.102, 21.535], [-20.921, 10.072, 21.559], [-20.01, 7.597, 21.537], [-19.084, 5.11, 21.549], [-23.732, 10.082, 21.509], [-22.794, 7.595, 21.528], [-21.866, 5.114, 21.571], [-8.0, 8.838, 23.802], [-7.076, 6.35, 23.802], [-6.151, 11.326, 23.802], [-10.773, 8.838, 23.802], [-9.848, 6.35, 23.802], [-8.924, 11.326, 23.802], [-13.545, 8.838, 23.802], [-12.621, 6.35, 23.802], [-11.697, 11.326, 23.802], [-16.318, 8.838, 23.802], [-15.394, 6.35, 23.802], [-14.47, 11.326, 23.802], [-19.091, 8.838, 23.802], [-18.167, 6.35, 23.802], [-17.242, 11.326, 23.802], [-21.864, 8.838, 23.802], [-20.939, 6.35, 23.802], [-20.015, 11.326, 23.802], [-5.227, 8.838, 23.802], [-23.712, 6.35, 23.802], [-22.788, 11.326, 23.802], [-7.076, 10.082, 26.038], [-6.151, 7.594, 26.038], [-5.227, 5.107, 26.038], [-9.848, 10.082, 26.038], [-8.924, 7.594, 26.038], [-8.0, 5.107, 26.038], [-12.621, 10.082, 26.038], [-11.697, 7.594, 26.038], [-10.773, 5.107, 26.038], [-15.394, 10.082, 26.038], [-14.47, 7.594, 26.038], [-13.545, 5.107, 26.038], [-18.167, 10.082, 26.038], [-17.242, 7.594, 26.038], [-16.318, 5.107, 26.038], [-20.939, 10.082, 26.038], [-20.015, 7.594, 26.038], [-19.091, 5.107, 26.038], [-23.712, 10.082, 26.038], [-22.788, 7.594, 26.038], [-21.864, 5.107, 26.038]]}, "notes_on_the_results": {"warnings": ["The ceramic's highest atom, from which the height is taken, is one O that stands 0.26 Å higher than the top of the bare face. It needn't have risen alone."]}, "run_times": ["search of a film's placings with PET-MAD (212 atoms): 268 s on 16 vCPUs (AMD EPYC).", "r²SCAN+rVV10 relaxation of a slab (212 atoms): 399 s on 60 vCPUs (AMD EPYC).", "r²SCAN+rVV10 relaxation of a slab, 4 runs (84 to 128 atoms): 38 to 2,001 s each on 16 vCPUs (AMD EPYC, Intel Xeon).", "r²SCAN+rVV10 levels of a slab (212 atoms): 118 s on 60 vCPUs (Intel Xeon)."]}